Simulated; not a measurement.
{"formula": "NiRh2Cu", "space_group": "Pmm2", "property": "magnetic ordering temperature, exchange couplings and magnons", "method": {"name": "r²SCAN linear response, with a classical Monte Carlo", "program": "The DFT code and UppASD 6.0.2"}, "notes": ["The spins are turned slightly, with all the electrons free to relax, and the energy is mapped on E = −Σ J e·e over pairs of unit vectors, so a positive J favours parallel spins.", "The Curie–Weiss temperature is much rougher than an ordering temperature, and can have the wrong sign where couplings compete.", "A coupling's neighbours are the number of such pairs that an atom of its first site has, on average.", "An element's sites are numbered as they come in the structure.", "The remaining notes are on the crystal's structure and ground state.", "r²SCAN can give a metal moments that are too large, or that the real one lacks, and can choose the wrong order."], "caution": "Some of these results are doubtful; see the notes after them.", "structure": {"cell": {"a": 2.65, "b": 3.669, "c": 5.185}, "sites": [["Ni", "1a", 0, 0, 0], ["Rh", "1a", 0, 0, 0.4898], ["Rh", "1d", 0.5, 0.5, 0.749], ["Cu", "1d", 0.5, 0.5, 0.2355]], "relaxed_in": "r²SCAN", "starting_structure": "a calculated one from the Alexandria database"}, "values": {"curie_temperature_K": 426, "mean_field_temperature_K": 625, "curie_weiss_temperature_K": 620, "model_keeps_the_order": true, "magnon_bandwidth_meV": 767, "mean_spins_with_what_they_induce_μB": {"Ni": 0.79, "Rh1": 0.67, "Rh2": 0.75}, "chief_couplings": [{"pair": "Ni–Rh1", "distance_Å": 2.54, "neighbours": 1, "J_meV": 38.3}, {"pair": "Ni–Rh1", "distance_Å": 2.65, "neighbours": 1, "J_meV": 2.3}, {"pair": "Ni–Rh2", "distance_Å": 2.61, "neighbours": 4, "J_meV": 20.8}, {"pair": "Rh1–Rh2", "distance_Å": 2.63, "neighbours": 4, "J_meV": 19.9}, {"pair": "Ni–Ni", "distance_Å": 2.65, "neighbours": 2, "J_meV": 17.5}, {"pair": "Rh1–Rh1", "distance_Å": 2.65, "neighbours": 2, "J_meV": 11.0}, {"pair": "Rh2–Rh2", "distance_Å": 2.65, "neighbours": 2, "J_meV": 7.5}, {"pair": "Rh2–Rh2", "distance_Å": 5.3, "neighbours": 2, "J_meV": -6.1}]}, "ground_state": {"method": "r²SCAN", "program": "dft", "energy_above_hull_meV_per_atom": 69, "magnetic_order": "ferromagnetic"}, "notes_on_the_results": {"notes": ["In this calculation it is a metal.", "All of one atom's couplings add up to: Ni +157, Rh1 +131, Rh2 +190 meV. The model fades them out between 12 and 24 Å, and each sum is of the faded ones, though the chief couplings are given whole.", "In the model this order is stable against every small turn, so no spiral, canting or other order lies lower. But the DFT code, with all the couplings that its k-mesh gives and none faded out, warned that the order is unstable. So it is doubtful that the order holds, though the model keeps it.", "Moments this small change their size as they turn, which the model leaves out, so the temperatures may be wrong by a factor of two or more.", "The magnons are from linear spin-wave theory without anisotropy, and the stiffness D of ħω = Dq² is 191 meV Å², the geometric mean of three principal values that run from 48 to 490. That is an exchange stiffness A of 3.4 pJ/m. But the long waves depend too much on distant couplings for that to be given as a value. The higher magnons would be broadened by the electrons' spin flips. The model holds these small moments at a fixed size, so its magnons may be far off.", "The response is on a k-mesh of 2,000 points, with a smearing of 0.1 eV.", "A metal's distant couplings converge slowly. In our test on 142 metals of up to 16 atoms, by the force theorem, a k-mesh 1.5 times as fine, with the couplings faded out by 36 Å, changed the mean-field temperature by a median 1%. It changed those stiffnesses and magnon speeds that we would give as values by a median 3%, and one in ten by over 14%, and it reversed the order's stability against small turns in 9 of the metals.", "The remaining notes are on the crystal's structure and ground state.", "The ground state leaves out spin–orbit coupling, which is strong on Rh, and can change or remove the moments, and with them the order and any gap."]}, "run_times": {"this_property": ["r²SCAN single point (4 atoms, 280 k-points, spin-polarised, light settings): 12 s on 4 vCPUs (Intel Xeon).", "r²SCAN single point with exchange couplings (4 atoms, 2,000 k-points, spin-polarised): 9.5 min on 8 vCPUs (Intel Xeon).", "UppASD, classical Heisenberg Monte Carlo temperature scan with the model's ground state and spin waves (3 spins and 5,195 couplings per cell, supercells of some thousands of spins): 15 min on 4 vCPUs (Intel Xeon).", "Together these used 2.3 vCPU-hours."]}}